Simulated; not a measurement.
{"material": "I-43d Y₂C₃(110) on Pm-3n V₃Si(110)", "family": "joints between two conductors", "design": {"substrate": "V3Si", "film": "Y2C3", "fit": 1}, "method": "One abrupt interface between two stoichiometric slabs in vacuum, at 0 K, with the film strained to the substrate. Indices are on the axes of each space group's standard setting. Each crystal was relaxed beforehand in r²SCAN+rVV10 in VASP. The learned potential PET-MAD ranked its faces and endings, and with D3 chose the arrangement, and but for magnetic metals and some other magnets set the film's thinning and inner displacements and each slab's far face, which DFT holds as they are. r²SCAN+rVV10 in our DFT code (PAW, 480 eV, dipole correction) relaxed up to 6 Å on each side of the interface, and the same atoms of each slab alone, for up to three pairs of endings. The values are those of the pair with the highest work of separation less the cost of its two cuts, which is the potential's less what the bare slabs gain in DFT.", "check_against_measurements": {"summary": "The works were compared with published values for 30 pairs. The 6 pairs of solid elements, whose values rest on estimated surface energies, were 0.27 J/m² off (root mean square), but the 24 of a metal on a carbide, nitride or boride, mostly measured as liquid drops and then raised by 28% (the median by which the solid metals' calculated surface energies exceed their liquids' measured surface tensions), were 1.3 J/m² too high on average, and their differences hardly beat predicting none (1.15 against 1.26 J/m²). The work functions of 41 faces, nearly all of elements, were 0.31 eV off, and 0.11 eV too low on average. Works between other compounds, and the distance, are unchecked. About a fifth of the library was added after this comparison: most of its magnets, ordered alloys and semimetals, every crystal of over 24 atoms, and those with Pr, Nd or a noble gas.", "properties": {"work of separation": {"bar": "missed, with an error in a change of 1.18 J/m², against a bar of 0.45 and 1.44 for predicting no change", "least_change_taken_as_resolved": "1.45 J/m²"}, "contact potential": {"bar": "missed, with an error in a change of 0.41 eV, against a bar of 0.30 and 0.82 for predicting no change", "least_change_taken_as_resolved": "0.45 eV"}}}, "warnings": ["Nothing tests whether the two crystals would react, or whether this interface could be grown. Other faces, endings or oxygen contents can give very different values."], "caution": "Some of these results are doubtful; see the notes after them.", "substrate": {"formula": "V3Si", "space_group": "Pm-3n", "lattice_lengths_A": [4.673, 4.673, 4.673], "face": "(110)", "cells_in_the_ending": 1, "outer_planes_before_relaxing": "V₂, V₂ at 0.8 Å, V₂ at 1.7 Å, Si₂ at 2.5 Å", "bare_work_function_eV": 3.89}, "film": {"formula": "Y2C3", "space_group": "I-43d", "lattice_lengths_A": [8.221, 8.221, 8.221], "face": "(110)", "cells_in_the_ending": 1, "outer_planes_before_relaxing": "C, Y at 0.3 Å, C₃ at 1.1 Å, C at 1.5 Å", "note": "The lattice lengths are the unstrained crystal's, and the bare levels the strained film's.", "bare_work_function_eV": 2.77}, "fit": "2 cells of Y₂C₃(110) on 3 of V₃Si(110), with [001] along [1-11], in 92.7 Å² and 176 atoms; the film is strained by −1.5% and −1.5% in the plane and +2.0% along its normal", "values": {"work_of_separation_J_per_m2": 3.88, "shortest_distance_across_A": 1.95, "contact_potential_eV": -1.12}, "standard_errors": {}, "definitions": {"work_of_separation_J_per_m2": "The energy to part the interface into two relaxed slabs, with the film still strained.", "shortest_distance_across_A": "The shortest distance between an atom of the substrate and one of the film.", "contact_potential_eV": "The film's work function less the substrate's, on the bare faces that join."}, "search": ["the learned potential PET-MAD, with D3's dispersion, relaxed 120 placings of 9 pairs of endings, and has a work of separation of 4.28 J/m² for this one", "V₃Si ends, before relaxing and in one cell of its face, in V₂, V₂ at 0.8 Å, V₂ at 1.7 Å, Si₂ at 2.5 Å", "Y₂C₃ ends, before relaxing and in one cell of its face, in C, Y at 0.3 Å, C₃ at 1.1 Å, C at 1.5 Å"], "other_endings": ["in the same DFT with Y₂C₃ ending in YC, Y at 0.6 Å, C₃ at 1.4 Å, C at 1.7 Å, which ranks 0.19 J/m² behind: contact potential −1.46 eV and work of separation 3.81 J/m² (its joined cell's furthest atom, of C, moved 2.43 Å; less sure, for a rearranged joined cell and a slab that may have changed form)", "in the same DFT with Y₂C₃ ending in Y₂C, Y at 0.6 Å, C₃ at 1.4 Å, C at 1.7 Å, which ranks 0.64 J/m² behind: contact potential −0.85 eV and work of separation 3.21 J/m² (its joined cell's furthest atom, of C, moved 1.62 Å; less sure, for a rearranged joined cell and a slab that may have changed form)"], "bonding": "shortest distance across 1.95 Å (C–V, the film's atom first); contacts within 1.17 times their covalent radii and 0.7 Å of both atoms' shortest: C–V 27.0 per nm² at 1.95–2.64 Å, Y–V 4.3 per nm² at 2.69–3.83 Å", "structure": {"cell_A": [[4.673, 6.609, 0.0], [-9.347, 6.609, 0.0], [0.0, 0.0, 38.4]], "symbols": "Si Si V V V V V V Si Si V V V V V V Si Si V V V V V V Si Si V V V V V V Si Si V V V V V V Si Si V V V V V V Si Si V V V V V V Si Si V V V V V V Si Si V V V V V V Si Si V V V V V V Si Si V V V V V V Si Si V V V V V V Y Y C Y C C C C Y C Y Y C Y C C C C Y C Y Y C Y C C C C Y C Y Y C Y C C C C Y C Y Y C Y C C C C Y C Y Y C Y C C C C Y C Y Y C Y C C C C Y C Y Y C Y C C C C Y C", "substrate_atoms": 96, "positions_from_the_learned_potential_A": [[-4.67, 6.54, 7.21], [-2.33, 9.98, 7.21], [-7.01, 5.86, 7.76], [-4.67, 10.65, 7.76], [-3.51, 8.26, 8.67], [-1.17, 8.26, 8.67], [-2.34, 10.82, 9.51], [-4.67, 12.3, 9.51], [-4.67, 9.9, 10.28], [-2.34, 6.62, 10.28], [-2.34, 9.08, 11.1], [-4.67, 7.44, 11.1], [-3.5, 11.56, 11.93], [-5.84, 4.96, 11.94], [-2.34, 7.44, 12.75], [-4.67, 9.09, 12.75], [-4.67, 6.61, 13.58], [-2.34, 9.91, 13.58], [-7.02, 5.78, 14.39], [-4.68, 10.73, 14.36], [-3.51, 8.24, 15.18], [-1.16, 8.27, 15.2], [-2.35, 10.68, 16.04], [-4.65, 12.41, 16.01], [-4.68, 9.78, 16.76], [-2.29, 6.65, 16.8], [-2.36, 9.1, 17.75], [-4.65, 7.4, 17.73], [-3.51, 11.38, 18.38], [-5.82, 4.93, 18.31], [-2.05, 7.33, 19.2], [-5.19, 9.13, 19.29], [-4.67, 13.15, 7.21], [2.34, 3.37, 7.21], [2.34, 5.86, 7.76], [0.0, 4.04, 7.76], [-8.18, 8.26, 8.67], [-5.84, 8.26, 8.67], [2.34, 4.22, 9.51], [-0.0, 5.69, 9.51], [-0.0, 3.29, 10.28], [-7.01, 6.62, 10.28], [-7.01, 9.08, 11.1], [-0.0, 0.83, 11.1], [1.17, 4.96, 11.93], [-5.84, 11.57, 11.94], [-7.01, 7.44, 12.75], [0.0, 2.48, 12.75], [0.0, 0.0, 13.58], [2.34, 3.3, 13.58], [2.34, 5.79, 14.39], [0.0, 4.15, 14.41], [1.15, 1.65, 15.24], [-5.89, 8.21, 15.2], [2.3, 4.1, 16.0], [0.02, 5.84, 16.06], [-0.0, 3.37, 16.94], [-7.05, 6.6, 16.89], [-7.09, 9.04, 17.72], [0.02, 0.86, 17.79], [1.18, 5.17, 18.5], [-5.86, 11.5, 17.99], [-7.24, 7.11, 19.56], [0.4, 2.87, 19.45], [0.0, 6.54, 7.21], [-2.33, 3.37, 7.21], [-2.34, 5.86, 7.76], [-4.67, 4.04, 7.76], [1.17, 8.26, 8.67], [-1.17, 1.65, 8.67], [-2.34, 4.22, 9.51], [-4.67, 5.69, 9.51], [-0.0, 9.9, 10.28], [2.33, 6.62, 10.28], [-2.34, 2.47, 11.1], [-0.0, 7.44, 11.1], [-3.5, 4.96, 11.93], [-1.17, 4.96, 11.94], [2.34, 7.44, 12.75], [0.0, 9.09, 12.75], [0.0, 6.61, 13.58], [-2.34, 3.3, 13.58], [-2.33, 5.79, 14.38], [-4.67, 4.13, 14.37], [1.18, 8.27, 15.19], [-1.12, 1.7, 15.21], [-2.3, 4.1, 16.06], [-4.67, 5.82, 16.04], [0.0, 9.88, 16.79], [2.35, 6.74, 16.82], [-2.31, 2.55, 17.86], [0.03, 7.54, 17.74], [-3.43, 4.93, 18.21], [-1.18, 5.04, 18.75], [2.41, 7.58, 19.31], [-0.07, 9.41, 19.33], [-6.08, 7.93, 31.19], [-0.29, 1.4, 31.19], [-4.32, 9.58, 30.84], [-0.62, 5.04, 30.55], [-5.34, 10.11, 30.2], [-4.27, 6.54, 30.37], [1.71, 5.76, 30.15], [-7.8, 7.59, 29.68], [1.79, 3.4, 28.93], [0.56, 1.25, 28.74], [-1.66, 2.46, 28.31], [-2.96, 5.73, 28.42], [-0.53, 4.57, 28.31], [-6.48, 6.7, 27.76], [0.06, 4.09, 27.17], [-6.54, 9.25, 26.83], [-5.7, 10.28, 26.98], [-4.14, 7.03, 26.68], [0.57, 1.76, 26.11], [-3.47, 6.63, 25.58], [-1.51, 4.71, 25.43], [1.94, 4.74, 25.39], [-6.9, 6.56, 25.26], [-5.28, 8.29, 24.82], [-7.74, 7.03, 24.33], [0.04, 4.06, 23.18], [0.06, 3.13, 24.1], [-5.59, 10.41, 23.74], [-0.46, 0.6, 23.27], [-5.22, 11.31, 22.87], [0.39, 5.93, 21.59], [-7.28, 9.39, 22.11], [-5.2, 7.7, 22.26], [-1.97, 3.52, 21.52], [-5.44, 8.14, 20.98], [-1.8, 5.9, 20.61], [0.66, 1.18, 21.0], [1.59, 4.34, 20.37], [3.84, 5.48, 20.61], [2.45, 3.71, 19.41], [0.93, 7.93, 31.19], [-2.63, 8.01, 31.19], [-1.98, 2.97, 30.84], [-2.96, 11.64, 30.55], [-3.0, 3.5, 30.2], [2.74, 6.54, 30.37], [-5.3, 5.76, 30.15], [-0.79, 7.59, 29.68], [-0.55, 10.01, 28.93], [-1.78, 7.86, 28.74], [-3.99, 9.07, 28.31], [4.05, 5.73, 28.42], [-2.86, 11.18, 28.31], [0.53, 6.7, 27.76], [-2.27, 10.7, 27.17], [0.48, 9.25, 26.83], [-3.36, 3.67, 26.98], [2.87, 7.03, 26.68], [-1.76, 8.37, 26.11], [3.54, 6.63, 25.58], [-3.88, 11.36, 25.34], [-5.06, 4.76, 25.47], [-0.01, 6.6, 25.39], [1.66, 8.36, 24.9], [-0.47, 7.01, 24.21], [-2.29, 10.33, 23.69], [-2.78, 9.12, 23.94], [-3.42, 4.0, 23.68], [-2.86, 6.68, 23.34], [-4.05, 4.61, 22.66], [-6.73, 5.81, 22.59], [-0.49, 8.98, 22.54], [1.88, 7.92, 22.54], [-3.43, 9.41, 21.48], [1.96, 7.82, 21.21], [-0.05, 0.95, 19.8], [-1.95, 7.25, 21.15], [-6.93, 5.19, 20.15], [-4.34, 5.95, 20.64], [-1.54, 10.58, 20.09]], "relaxed_positions_A": [[-4.67, 6.54, 7.21], [-2.33, 9.98, 7.21], [-7.01, 5.86, 7.76], [-4.67, 10.65, 7.76], [-3.51, 8.26, 8.67], [-1.17, 8.26, 8.67], [-2.34, 10.82, 9.51], [-4.67, 12.3, 9.51], [-4.67, 9.9, 10.28], [-2.34, 6.62, 10.28], [-2.34, 9.08, 11.1], [-4.67, 7.44, 11.1], [-3.5, 11.56, 11.93], [-5.84, 4.96, 11.94], [-2.34, 7.44, 12.75], [-4.67, 9.09, 12.75], [-4.67, 6.61, 13.58], [-2.34, 9.91, 13.58], [-7.02, 5.77, 14.4], [-4.68, 10.72, 14.37], [-3.52, 8.26, 15.19], [-1.15, 8.27, 15.21], [-2.33, 10.7, 16.05], [-4.65, 12.36, 16.04], [-4.68, 9.8, 16.77], [-2.29, 6.67, 16.81], [-2.35, 9.1, 17.75], [-4.64, 7.4, 17.72], [-3.53, 11.31, 18.46], [-5.78, 4.94, 18.31], [-2.01, 7.3, 19.23], [-5.19, 9.12, 19.33], [-4.67, 13.15, 7.21], [2.34, 3.37, 7.21], [2.34, 5.86, 7.76], [0.0, 4.04, 7.76], [-8.18, 8.26, 8.67], [-5.84, 8.26, 8.67], [2.34, 4.22, 9.51], [-0.0, 5.69, 9.51], [-0.0, 3.29, 10.28], [-7.01, 6.62, 10.28], [-7.01, 9.08, 11.1], [-0.0, 0.83, 11.1], [1.17, 4.96, 11.93], [-5.84, 11.57, 11.94], [-7.01, 7.44, 12.75], [0.0, 2.48, 12.75], [0.0, 0.0, 13.58], [2.34, 3.3, 13.58], [2.34, 5.78, 14.4], [0.0, 4.14, 14.43], [1.14, 1.63, 15.27], [-5.89, 8.22, 15.22], [2.32, 4.12, 16.03], [0.01, 5.82, 16.07], [-0.01, 3.36, 16.96], [-7.06, 6.6, 16.9], [-7.1, 9.03, 17.75], [0.0, 0.81, 17.84], [1.18, 5.1, 18.5], [-5.86, 11.49, 18.07], [-7.27, 7.08, 19.6], [0.34, 2.8, 19.5], [0.0, 6.54, 7.21], [-2.33, 3.37, 7.21], [-2.34, 5.86, 7.76], [-4.67, 4.04, 7.76], [1.17, 8.26, 8.67], [-1.17, 1.65, 8.67], [-2.34, 4.22, 9.51], [-4.67, 5.69, 9.51], [-0.0, 9.9, 10.28], [2.33, 6.62, 10.28], [-2.34, 2.47, 11.1], [-0.0, 7.44, 11.1], [-3.5, 4.96, 11.93], [-1.17, 4.96, 11.94], [2.34, 7.44, 12.75], [0.0, 9.09, 12.75], [0.0, 6.61, 13.58], [-2.34, 3.3, 13.58], [-2.33, 5.8, 14.4], [-4.66, 4.13, 14.37], [1.2, 8.26, 15.21], [-1.13, 1.69, 15.24], [-2.3, 4.13, 16.08], [-4.7, 5.81, 16.05], [0.01, 9.86, 16.8], [2.35, 6.73, 16.83], [-2.34, 2.54, 17.91], [0.07, 7.52, 17.78], [-3.43, 4.93, 18.21], [-1.2, 4.99, 18.75], [2.39, 7.49, 19.38], [-0.05, 9.39, 19.35], [-6.13, 7.88, 31.24], [-0.33, 1.35, 31.24], [-4.36, 9.53, 30.89], [-0.67, 4.99, 30.61], [-5.38, 10.06, 30.25], [-4.31, 6.49, 30.42], [1.67, 5.71, 30.2], [-7.85, 7.54, 29.73], [1.75, 3.35, 28.99], [0.52, 1.2, 28.79], [-1.7, 2.41, 28.37], [-3.01, 5.68, 28.47], [-0.57, 4.52, 28.36], [-6.52, 6.65, 27.81], [0.02, 4.04, 27.22], [-6.58, 9.21, 26.88], [-5.74, 10.24, 27.03], [-4.18, 6.98, 26.74], [0.53, 1.72, 26.16], [-3.51, 6.58, 25.64], [-1.57, 4.68, 25.49], [1.9, 4.71, 25.45], [-6.96, 6.55, 25.27], [-5.29, 8.28, 24.91], [-7.78, 7.05, 24.33], [0.01, 3.99, 23.23], [-0.0, 3.09, 24.17], [-5.74, 10.37, 23.86], [-0.52, 0.62, 23.26], [-5.55, 11.36, 23.05], [0.35, 5.88, 21.65], [-7.29, 9.31, 22.17], [-5.1, 7.75, 22.34], [-2.07, 3.53, 21.6], [-5.39, 8.18, 21.07], [-1.84, 5.83, 20.64], [0.65, 1.12, 21.03], [1.53, 4.26, 20.4], [3.78, 5.39, 20.7], [2.4, 3.63, 19.44], [0.88, 7.88, 31.24], [-2.67, 7.96, 31.24], [-2.02, 2.92, 30.89], [-3.0, 11.6, 30.61], [-3.04, 3.45, 30.25], [2.7, 6.49, 30.42], [-5.34, 5.71, 30.2], [-0.84, 7.54, 29.73], [-0.59, 9.96, 28.99], [-1.82, 7.81, 28.79], [-4.03, 9.02, 28.37], [4.0, 5.68, 28.47], [-2.91, 11.13, 28.36], [0.49, 6.65, 27.81], [-2.32, 10.65, 27.22], [0.43, 9.21, 26.88], [-3.4, 3.63, 27.03], [2.83, 6.98, 26.74], [-1.81, 8.33, 26.16], [3.5, 6.58, 25.64], [-3.91, 11.34, 25.36], [-5.09, 4.7, 25.52], [-0.05, 6.55, 25.44], [1.62, 8.33, 24.96], [-0.49, 6.92, 24.24], [-2.38, 10.38, 23.62], [-2.78, 9.19, 24.03], [-3.48, 3.99, 23.72], [-2.92, 6.63, 23.36], [-4.16, 4.62, 22.74], [-6.68, 5.86, 22.62], [-0.53, 8.95, 22.61], [1.82, 7.9, 22.62], [-3.29, 9.38, 21.37], [1.93, 7.79, 21.28], [-0.09, 0.86, 19.84], [-1.95, 7.22, 21.18], [-6.91, 5.17, 20.16], [-4.37, 5.97, 20.64], [-1.53, 10.56, 20.02]], "largest_force_eV_per_A": 0.148}, "notes_on_the_results": {"warnings": ["The joined cell has rearranged, moving an atom of C in Y₂C₃ by 2.1 Å, and another search could end elsewhere.", "In the joined cell, through much of the slab of Y₂C₃, some distances between neighbours have changed by about 0.4 Å beyond any strain, so it may no longer have the structure that is named."]}, "run_times": ["structure search with the learned potential PET-MAD and D3 (176 atoms): 1,115 s on 16 vCPUs (AMD EPYC).", "r²SCAN+rVV10 relaxation of a slab in our DFT code, 6 runs (80 to 176 atoms): 98 to 1,169 s each on 16 vCPUs (AMD EPYC, Intel Xeon).", "r²SCAN+rVV10 single point of a slab in our DFT code, 3 runs (176 atoms): 148 to 312 s each on 60 vCPUs (AMD EPYC).", "r²SCAN+rVV10 single point of a slab in our DFT code, 3 runs (80 to 96 atoms): 66 to 167 s each on 16 vCPUs (AMD EPYC).", "r²SCAN+rVV10 relaxation of a slab in our DFT code (80 atoms): 150 s on 16 vCPUs (AMD EPYC).", "r²SCAN+rVV10 single point of a slab in our DFT code (80 atoms): 446 s on 16 vCPUs (Intel Xeon)."]}